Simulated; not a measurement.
{"formula": "Mg2Ir12P7", "space_group": "P-6", "property": "relaxed structure and formation energy", "method": {"name": "r²SCAN", "program": "our DFT code", "known_error": "On compounds other than oxides and halides in our tests, it missed measured formation enthalpies by 0.06 eV per atom and volumes by 1.6% on average. Its competing phases and elements may have used any of our builds. Put on one zero, their energies agreed within 0.13 meV per atom in nine of ten, but about one magnetic run in fifty ended in another state."}, "notes": ["A learned potential took the relaxation's first steps, and DFT finished it. No distortion of lower symmetry was looked for, except any that an order of spins or orbitals brings, so the crystal may be unstable against one.", "The values with spin–orbit coupling rest on a further run, with no atom moved. All the others leave it out. In our tests on six compounds, our DFT code and VASP differed by 0.01 eV per atom on average in the coupling's effect on the formation energy.", "The hull is built from a list of measured and predicted phases of these elements, in the same method. Most of those were relaxed by a learned potential and then loosely by DFT, which in a few left the potential's cell as it was.", "In our tests the cohesive energies of 22 transition metals missed by 0.4 eV per atom on average, and a compound carries its elements' errors in proportion.", "The states at the Fermi level are averaged over about 0.1 eV.", "A label such as Mg1 counts that element's sites, in the structure's order.", "The formation energy is relative to hcp Mg, fcc Ir and black P (measured enthalpies usually start from red P or else from white P, which lies higher).", "Our list of phases has no other structure of this formula, so none was compared."], "structure": {"cell": {"a": 9.639, "c": 3.764}, "sites": [["Mg", "1a", 0, 0, 0], ["Mg", "1d", "1/3", "2/3", 0.5], ["Ir", "3j", 0.1281, 0.4073, 0], ["Ir", "3j", 0.4006, 0.2236, 0], ["Ir", "3k", 0.0491, 0.7934, 0.5], ["Ir", "3k", 0.5082, 0.0607, 0.5], ["P", "1e", "2/3", "1/3", 0], ["P", "3j", 0.077, 0.6157, 0], ["P", "3k", 0.2573, 0.0472, 0.5]], "relaxed_in": "r²SCAN", "before_relaxation": {"source": "a guess, made by putting other elements into another crystal's structure, and relaxing or resizing it with learned potentials", "space_group": "P-6", "cell": {"a": 9.622, "c": 3.772}, "sites": [["Mg", "1a", 0, 0, 0], ["Mg", "1d", "1/3", "2/3", 0.5], ["Ir", "3j", 0.1284, 0.4036, 0], ["Ir", "3j", 0.4012, 0.2216, 0], ["Ir", "3k", 0.047, 0.7915, 0.5], ["Ir", "3k", 0.5066, 0.0565, 0.5], ["P", "1e", "2/3", "1/3", 0], ["P", "3j", 0.0763, 0.6124, 0], ["P", "3k", 0.2563, 0.0456, 0.5]]}}, "values": {"formation_energy_eV_per_atom": -0.506, "energy_above_hull_meV_per_atom": 54, "cohesive_energy_eV_per_atom": 5.87, "band_gap_eV": 0.0, "states_at_fermi_level_per_eV_per_atom": 0.43, "unenhanced_sommerfeld_coefficient_mJ_per_K2_per_mol_of_atoms": 1.01, "density_g_per_cm3": 14.1, "volume_Å3_per_atom": 14.42, "magnetic_order": "none", "formation_energy_with_spin_orbit_eV_per_atom": -0.471, "band_gap_with_spin_orbit_eV": 0.0, "states_at_fermi_level_with_spin_orbit_per_eV_per_atom": 0.42, "dimensions_of_bonding": 3, "is_polar": false, "nearest_neighbours_Å": {"Ir–P": 2.23, "Mg–Ir": 2.95, "Mg–P": 2.95}, "neighbours": {"Mg1": "9 Ir (6 at 2.95 and 3 at 3.35 Å) and 6 P at 2.96 Å [MgP₆ trigonal prism]", "Mg2": "6 P at 2.95 Å and 6 Ir at 2.96 Å [MgP₆ trigonal prism]", "Ir1 and Ir3": "4 P (2 at 2.25 to 2.30 and 2 at 2.61 to 2.65 Å, the nearest two 119 to 121° apart), 5 Ir at 2.71 to 2.98 Å and 2 Mg at 2.95 to 2.96 Å [IrP₄ tetrahedron, uneven bonds, angles 91 to 121°]", "Ir2": "4 P (1 at 2.23, 1 at 2.37 and 2 at 2.45 Å), 7 Ir at 2.78 to 2.98 Å and 1 Mg at 3.35 Å [IrP₄ tetrahedron, angles 99 to 116°]", "Ir4": "5 P (1 at 2.36, 2 at 2.40 and 2 at 2.96 Å) and 7 Ir (2 at 2.78, 2 at 2.93 and 3 at 2.95 Å)", "P1": "9 Ir (3 at 2.23 and 6 at 2.96 Å)", "P2 and P3": "7 Ir at 2.25 to 2.65 Å and 2 Mg at 2.95 to 2.96 Å"}, "shortest_distances_of_other_pairs_Å": {"Mg–Mg": 3.76}, "lowest_mixture_of_other_formulas": [{"formula": "Ir2P", "space_group": "Fm-3m", "share_of_atoms": 0.597, "formation_energy_eV_per_atom": -0.475, "structure_is_from": "the Materials Project"}, {"formula": "Mg4Ir7P6", "space_group": "Im-3m", "share_of_atoms": 0.381, "formation_energy_eV_per_atom": -0.708, "structure_is_by_analogy": true}, {"formula": "MgIr3", "space_group": "Imm2", "share_of_atoms": 0.022, "formation_energy_eV_per_atom": -0.28, "structure_is_by_analogy": true}], "energy_above_that_mixture_meV_per_atom": 54}, "notes_on_the_results": {"notes": ["Through its 6 P, each Mg shares faces with 2 Mg, edges with 12 Ir, and corners with 18 Ir. Through their 4 P, Ir1 and Ir3 each share edges with 3 Mg and 5 Ir, and corners with 2 Mg and 14 Ir (Ir–P–Ir 91 to 144°). Through its 4 P, Ir2 shares edges with 1 Mg and 7 Ir, and corners with 4 Mg and 12 Ir (Ir–P–Ir 100 to 144°). Through its 5 P, Ir4 shares edges with 1 Mg and 11 Ir, and corners with 4 Mg and 12 Ir (Ir–P–Ir 113 to 142°).", "The relaxed crystal is itself among the listed phases, one built by analogy with a form of Mg₂Co₁₂P₇.", "No lower state came from starting with parallel spins."]}, "run_times": {"relaxation_and_ground_state": ["The learned potential PET-MAD, first guess at the structure, which DFT may not use (21 atoms): 6 s on 4 vCPUs (AMD EPYC).", "Our DFT code, r²SCAN single point, 2 runs (21 atoms): 29 s (160 k-points, light settings) and 45 s (54 k-points, spin-polarised) on 4 vCPUs (Intel Xeon).", "Our DFT code, r²SCAN single point, 3 runs (21 atoms): from 12 s (325 k-points) to 28 s (160 k-points, spin-polarised, light settings) on 16 vCPUs (Intel Xeon), summing to 61 s.", "Our DFT code, r²SCAN relaxation (21 atoms, 160 k-points, 7 steps): 35 s on 16 vCPUs (Intel Xeon).", "Our DFT code, r²SCAN single point with band energies (21 atoms, 176 k-points, bands at 118 k-points): 50 s on 16 vCPUs (Intel Xeon).", "Our DFT code, r²SCAN single point with density of states (21 atoms, 72 k-points, 576-point k-mesh for the density of states): 18 s on 16 vCPUs (Intel Xeon).", "Our DFT code, r²SCAN+SOC single point with density of states (21 atoms, 72 k-points, 576-point k-mesh for the density of states): 60 s on 16 vCPUs (Intel Xeon).", "Together these used 65 vCPU-minutes."]}}